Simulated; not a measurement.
{"material": "amorphous Si₄₀Al₃₈B₂₂ oxynitride with 17% N", "nominal_atomic_percent": {"Al": 14.8, "B": 8.57, "N": 10.38, "O": 50.66, "Si": 15.58}, "how_its_cells_were_made": "The learned potential PET-MAD-S 1.6 cooled 6 melts of about 99 atoms (starting temperature 4000 to 4400 K) at 110 to 120 K/ps, with its pressure corrected to DFT's, to 45% of their starting temperature, and then to 300 K in a few ps. VASP, in r²SCAN+rVV10 without spin, then relaxed each glass's atoms and volume at 0 K. Springs kept the hot anions from pairing. So fast a quench leaves more disorder than a real glass has, and the composition may really crystallise or unmix.", "caution": "Some of these results are doubtful; see the notes after them.", "cell": "Number 2 of 6. One cell's values scatter about the glass's.", "atoms_in_the_cell": {"Al": 15, "B": 8, "N": 11, "O": 50, "Si": 16}, "structure": {"method": "A learned potential's quench, last relaxed in r²SCAN+rVV10 by our DFT code.", "cubic_cell_side_angstrom": 10.893, "positions_angstrom": {"Al": [[9.22, 6.37, 10.41], [5.35, 5.44, 8.35], [3.96, 7.52, 10.49], [9.56, 3.35, 0.07], [2.47, 10.04, 10.18], [3.76, 7.5, 3.51], [8.13, 10.21, 3.93], [1.32, 9.51, 7.36], [9.65, 10.12, 6.62], [7.19, 8.87, 10.59], [7.05, 7.36, 3.23], [5.0, 5.2, 3.88], [5.8, 9.08, 5.49], [0.55, 3.3, 2.65], [10.46, 0.4, 2.17]], "B": [[1.77, 1.35, 0.83], [6.93, 4.94, 10.64], [9.88, 7.82, 8.22], [5.43, 10.12, 0.17], [0.42, 5.46, 0.9], [5.13, 6.07, 1.43], [9.51, 5.27, 6.62], [3.02, 9.3, 5.32]], "N": [[7.46, 3.36, 2.61], [5.74, 2.1, 0.82], [8.67, 5.85, 5.86], [6.86, 7.76, 4.95], [8.4, 4.81, 0.19], [6.08, 1.73, 6.84], [5.31, 6.76, 2.75], [10.49, 8.86, 7.72], [4.67, 7.02, 8.93], [6.79, 10.59, 0.21], [6.27, 5.34, 0.96]], "O": [[8.58, 7.87, 0.4], [4.26, 10.86, 10.8], [4.0, 6.23, 0.75], [6.56, 10.62, 4.83], [6.21, 5.09, 5.07], [2.59, 8.46, 10.69], [1.26, 6.01, 1.79], [2.91, 2.11, 0.62], [1.45, 1.9, 4.96], [1.54, 0.16, 0.34], [0.46, 10.8, 3.53], [2.21, 8.08, 3.04], [6.38, 6.52, 7.25], [4.7, 4.07, 7.57], [3.43, 5.9, 4.39], [10.44, 3.15, 9.55], [10.41, 7.78, 2.53], [8.77, 0.77, 2.97], [2.72, 10.56, 4.88], [7.15, 1.67, 9.31], [9.2, 9.67, 5.07], [0.47, 10.72, 6.25], [4.42, 2.05, 9.22], [7.12, 8.38, 8.98], [10.82, 4.16, 1.19], [4.75, 3.92, 2.76], [10.4, 4.7, 7.37], [5.44, 9.12, 7.15], [8.64, 1.91, 0.51], [6.58, 4.77, 9.39], [5.39, 8.73, 0.21], [1.89, 3.99, 3.38], [10.01, 3.0, 3.55], [3.3, 2.08, 6.8], [10.86, 6.14, 10.75], [0.7, 2.44, 7.37], [0.85, 6.24, 4.33], [0.71, 1.79, 1.68], [9.26, 6.83, 8.74], [8.8, 2.68, 7.53], [7.89, 2.01, 4.96], [8.18, 6.11, 2.75], [2.34, 8.62, 6.23], [8.39, 0.16, 7.41], [7.95, 8.89, 2.65], [4.2, 8.76, 4.7], [1.99, 4.29, 5.95], [9.89, 10.0, 1.19], [2.2, 10.33, 8.54], [5.6, 1.78, 3.79]], "Si": [[9.33, 8.62, 1.72], [5.81, 2.77, 2.46], [1.99, 5.08, 4.54], [7.64, 1.53, 7.76], [1.89, 2.7, 6.3], [7.19, 1.35, 0.01], [4.33, 1.69, 10.79], [7.68, 4.9, 1.84], [7.08, 6.3, 5.75], [8.55, 2.37, 3.52], [6.39, 1.39, 5.16], [1.22, 0.3, 4.86], [0.94, 7.12, 2.93], [10.28, 3.16, 7.97], [5.83, 7.91, 8.12], [4.65, 2.48, 7.63]]}}, "density": {"method": "The volume that VASP's r²SCAN+rVV10 gave after the learned potential's quench.", "known_error": "It was 4% from the measured density (root mean square) in 45 oxide glasses and dense films.", "g_per_cm3": 2.43}, "thermal_conductivity": {"method": "Calculated by the harmonic theory of Allen and Feldman, in r²SCAN+rVV10 without spin, by our plane-wave PAW DFT code. That relaxed the cell's atoms again at its volume, to 0.003 eV/Å, and found its force constants by perturbation theory, at 500 eV and Γ. They were interpolated to 4×4×4 wavevectors, with the long-ranged forces of the Born charges. A mode's diffusivity sums its couplings to the others by the heat flux, and we gave that sum's delta function a Gaussian's standard deviation of 1.6 meV, which is four spacings of the lower half of the modes. The modes have Bose–Einstein statistics, and the structure is frozen at every temperature. Anharmonicity, the long free paths of sound waves, any electrons' heat and a film's interfaces are left out.", "known_error": "It usually reads low, and it failed its check on films. For about 55 bulk oxide glasses at room temperature, it gave a median 0.8 of the measured value, and 0.65 to 1.1 for eight in ten. About a quarter of those were measured as diffusivities, which we multiplied by our own heat capacities. For 19 oxide and nitride films the median was 0.8 too, but that range was 0.5 to 1.6, and it predicted the changes between one laboratory's films no better than assuming none. In–Zn and In–Ga–Zn oxides read 0.45 to 0.75, and no oxide of Hf or Zr could be checked. Other temperatures are nearly unchecked, and the cold values can be much lower still, as Si₃N₄'s was at 100 K.", "at_300_k_w_per_m_k": 0.859, "along_x_y_and_z_at_300_k_w_per_m_k": [0.904, 0.812, 0.86], "by_temperature_w_per_m_k": {"100 K": 0.392, "150 K": 0.567, "200 K": 0.694, "250 K": 0.788, "300 K": 0.859, "400 K": 0.955, "500 K": 1.01, "600 K": 1.05}}, "dielectric_response": {"method": "Perturbation theory in r²SCAN+rVV10 by our DFT code, on a shifted 2×2×2 mesh, with the ions' part from the harmonic modes at Γ. One soft mode can dominate that part in a cell.", "known_error": "These weren't themselves checked against measurements. In 356 oxide cells both constants were a median 2% above those of a method in VASP, whose static constant erred by about 25% against measured oxides. That one was 1.6 to 1.8 times too high for five of nine films with much La or Zr, and only 0.4 to 0.6 of the four highest measured constants, those of Nb₂O₅, SrTa₂O₆, LaLuO₃ and a bismuth borate.", "electronic_dielectric_constant": 2.54, "static_dielectric_constant": 5.37, "mean_born_charges_e": {"Al": 2.63, "B": 1.92, "N": -1.93, "O": -1.69, "Si": 3.17}}, "notes_on_the_results": {"caution": ["In this cell, as last relaxed in r²SCAN+rVV10 by our DFT code, boron has only two neighbours within 2 Å at 2 of 8 sites. The learned potential's fast quench often leaves such atoms, which a real glass needn't have. In r²SCAN+rVV10, cells with them typically have a harmonic mode at 1,800 to 2,100 cm⁻¹, which cells without them lack."]}, "run_times": ["r²SCAN+rVV10 relaxation, perturbation theory with a field and Allen–Feldman sums in our DFT code (100 atoms): 639 s on 16 vCPUs (AMD EPYC)."]}